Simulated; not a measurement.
{"formula": "MgIrPtAl", "space_group": "F-43m", "property": "relaxed structure and formation energy", "method": {"name": "r²SCAN", "program": "our DFT code", "known_error": "On alloys and other crystals with few anions or none in our tests, it missed measured formation enthalpies by 0.05 eV per atom and volumes by 1.5% on average. Its competing phases and elements may have used any of our builds. Put on one zero, their energies agreed within 0.13 meV per atom in nine of ten, but about one magnetic run in fifty ended in another state."}, "notes": ["A learned potential took the relaxation's first steps, and DFT finished it. No distortion of lower symmetry was looked for, except any that an order of spins or orbitals brings, so the crystal may be unstable against one.", "The values with spin–orbit coupling rest on a further run, with no atom moved. All the others leave it out. In our tests on six compounds, our DFT code and VASP differed by 0.01 eV per atom on average in the coupling's effect on the formation energy.", "The hull is built from a list of measured and predicted phases of these elements, in the same method. Most of those were relaxed by a learned potential and then loosely by DFT, which in a few left the potential's cell as it was.", "In our tests the cohesive energies of 22 transition metals missed by 0.4 eV per atom on average, and a compound carries its elements' errors in proportion.", "The states at the Fermi level are averaged over about 0.1 eV.", "The formation energy is relative to hcp Mg, fcc Ir, fcc Pt and fcc Al.", "Our list of phases has no other structure of this formula, so none was compared."], "structure": {"cell": {"a": 6.106}, "sites": [["Mg", "4a", 0, 0, 0], ["Ir", "4c", 0.25, 0.25, 0.25], ["Pt", "4d", 0.75, 0.75, 0.75], ["Al", "4b", 0.5, 0.5, 0.5]], "relaxed_in": "r²SCAN", "before_relaxation": {"source": "a calculated one from the Alexandria database", "space_group": "F-43m", "cell": {"a": 6.158}, "sites": [["Mg", "4a", 0, 0, 0], ["Ir", "4c", 0.25, 0.25, 0.25], ["Pt", "4d", 0.75, 0.75, 0.75], ["Al", "4b", 0.5, 0.5, 0.5]]}}, "values": {"formation_energy_eV_per_atom": -0.874, "energy_above_hull_meV_per_atom": 102, "cohesive_energy_eV_per_atom": 5.4, "band_gap_eV": 0.0, "states_at_fermi_level_per_eV_per_atom": 0.34, "unenhanced_sommerfeld_coefficient_mJ_per_K2_per_mol_of_atoms": 0.8, "density_g_per_cm3": 12.8, "volume_Å3_per_atom": 14.23, "magnetic_order": "none", "formation_energy_with_spin_orbit_eV_per_atom": -0.845, "band_gap_with_spin_orbit_eV": 0.0, "states_at_fermi_level_with_spin_orbit_per_eV_per_atom": 0.31, "dimensions_of_bonding": 3, "is_polar": false, "nearest_neighbours_Å": {"Ir–Al": 2.64, "Mg–Ir": 2.64, "Mg–Pt": 2.64}, "neighbours": {"Mg": "4 Ir at 2.64 Å, 4 Pt at 2.64 Å and 6 Al at 3.05 Å", "Ir": "4 Al at 2.64 Å, 4 Mg at 2.64 Å and 6 Pt at 3.05 Å", "Pt": "4 Mg at 2.64 Å, 4 Al at 2.64 Å and 6 Ir at 3.05 Å", "Al": "4 Ir at 2.64 Å, 4 Pt at 2.64 Å and 6 Mg at 3.05 Å"}, "lowest_mixture_of_other_formulas": [{"formula": "MgIr6Al5", "space_group": "Immm", "share_of_atoms": 0.5, "formation_energy_eV_per_atom": -0.994, "structure_is_from": "Alexandria"}, {"formula": "Mg5Pt6Al", "space_group": "Immm", "share_of_atoms": 0.5, "formation_energy_eV_per_atom": -0.958, "structure_is_from": "Alexandria"}], "energy_above_that_mixture_meV_per_atom": 102}, "notes_on_the_results": {"notes": ["No lower state came from starting with parallel spins."]}, "run_times": {"relaxation_and_ground_state": ["The learned potential PET-MAD, first guess at the structure, which DFT may not use (4 atoms): 10 s on 4 vCPUs (Intel Xeon).", "Our DFT code, r²SCAN single point, 4 runs (4 atoms): from 5 s (8×8×8 k-mesh, light settings) to 7 s (8×8×8 k-mesh, spin-polarised, light settings) on 4 vCPUs (AMD EPYC), summing to 24 s.", "Our DFT code, r²SCAN relaxation, 2 runs (4 atoms, 4 steps): 8 s (9×9×9 k-mesh) and 14 s (16×16×16 k-mesh) on 4 vCPUs (AMD EPYC).", "Our DFT code, r²SCAN single point with band energies (4 atoms, 9×9×9 k-mesh, bands at 132 k-points): 8 s on 4 vCPUs (AMD EPYC).", "Our DFT code, r²SCAN single point with density of states (4 atoms, 13×13×13 k-mesh): 9 s on 4 vCPUs (AMD EPYC).", "Our DFT code, r²SCAN+SOC single point with density of states (4 atoms, 13×13×13 k-mesh): 8 s on 16 vCPUs (AMD EPYC).", "Together these used 7.0 vCPU-minutes."]}}